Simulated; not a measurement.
{"formula": "LaGaO3", "space_group": "I4/mcm", "property": "quasiparticle band gap", "method": {"name": "G₀W₀ from r²SCAN, without phonons or spin–orbit coupling, but for the values that name the coupling", "program": "dft", "known_error": "In our tests on 25 oxides such as SnO₂, CaO and LaAlO₃, G₀W₀ from r²SCAN missed 12 measured band gaps by 0.4 eV on average, either way, and lay 0.3 above 13 edges of absorption."}, "notes": ["r²SCAN puts the empty f levels of La among the d levels and mixes the two, which GW on fixed orbitals can't undo. Where those states form the conduction bottom, the gap can come out too wide. In our tests on eleven such crystals, a start from HSE06 gave from 0.7 eV less to 0.5 more than one from r²SCAN, and 0.2 less in the median, where in other wide gaps it gives 0.2 to 0.5 more.", "For the gap with spin–orbit coupling, each band edge is moved as the coupling moves it in r²SCAN.", "Excitons absorb light below this gap: by some tens of meV in a covalent semiconductor, by up to several tenths of an eV in an oxide, and by 1 to 4 eV where molecular ions or separate groups, such as NO₂⁻ or VO₄³⁻, hold them.", "The DFT code gives the quasiparticle levels, and our own scripts extrapolate them in plane waves and k-points and interpolate them onto a denser mesh of k-points.", "Coordinates of k are in the reciprocal axes of the conventional cell."], "values": {"band_gap_eV": 5.28, "gap_type": "indirect", "valence_top_at": "zone-boundary point k = (0, 0, 1)", "conduction_bottom_at": "Γ", "least_direct_gap_eV": 5.54, "least_direct_gap_at": "Γ", "numerical_error_eV": 0.08, "quasiparticle_weight_at_valence_top": 0.78, "quasiparticle_weight_at_conduction_bottom": 0.84, "gap_between_the_same_states_in_r²SCAN_eV": 3.98, "gap_between_the_same_states_with_bare_exchange_eV": 13.4, "band_gap_with_spin_orbit_eV": 5.28, "least_direct_gap_with_spin_orbit_eV": 5.54}, "measured": ["Measured on LaGaO3 (orthorhombic perovskite, Pnma): band gap 4.4 eV.", "Measured on LaGaO3 (Pnma): band gap 4.4 eV."], "structure": {"cell": {"a": 5.471, "c": 7.847}, "sites": [["La", "4b", 0, 0.5, 0.25], ["Ga", "4c", 0, 0, 0], ["O", "4a", 0, 0, 0.25], ["O", "8h", 0.1996, 0.6996, 0]], "relaxed_in": "r²SCAN", "starting_structure": "a calculated one from the Open Quantum Materials Database"}, "ground_state": {"method": "r²SCAN", "program": "dft", "energy_above_hull_meV_per_atom": 6, "band_gap_eV": 3.98, "magnetic_order": "none"}, "notes_on_the_results": {"notes": ["On 64 k-points, with the screening and the empty bands cut off at 100 eV, G₀W₀'s gap is an unconverged 4.73 eV. Extrapolating the mesh, from 32 and 64 points, changes that by 0.00 eV. Extrapolating the basis, by runs with harder PAW files and cutoffs of up to 400 eV on a coarser mesh, and by a remainder that is fitted to higher cutoffs in small cells, changes it by +0.55 eV. The numerical error is about ±0.08 eV, mostly from the basis.", "Spin–orbit coupling changes r²SCAN's gap by under 0.02 eV.", "The remaining notes are on the crystal's structure and ground state.", "The crystal lies 6 meV per atom above another structure of this formula, a measured one (COD 1526869) in space group Pnma."]}, "run_times": {"this_property": ["G₀W₀@r²SCAN quasiparticle energies with their ground state, 5 runs (10 atoms): from 9 s (4 k-points, 309 bands, 100 eV screening cutoff) to 63 s (4 k-points, 1,168 bands, 260 eV screening cutoff) on 4 vCPUs (Intel Xeon), summing to 3.2 min.", "G₀W₀@r²SCAN quasiparticle energies with their ground state (10 atoms, 4 k-points, 2,184 bands, 400 eV screening cutoff): 43 s on 16 vCPUs (Intel Xeon).", "r²SCAN single point with band energies (10 atoms, 75 k-points, bands at 6 k-points): 8 s on 4 vCPUs (Intel Xeon).", "r²SCAN+SOC single point with band energies (10 atoms, 75 k-points, with a search for the band edges over many further k-points): 27 s on 16 vCPUs (Intel Xeon).", "Together these used 32 vCPU-minutes."]}}